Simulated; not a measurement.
{"formula": "CsNa2Au3Sb2", "space_group": "R-3m", "property": "Mössbauer parameters", "of": {"nucleus": "197Au"}, "method": {"name": "r²SCAN+rVV10", "program": "dft", "known_error": "Those of linear gold(I) were 11 to 38% too small, and those of square-planar gold(III) up to 1.9 mm/s off, most of all where the measured one is near zero."}, "notes": ["Spin–orbit coupling is left out, which can move the gradients at and beside Au and Sb. In our tests it moved some heavy elements' by next to nothing, and Bi's in Bi₂Se₃ by over half.", "The remaining notes are on the crystal's structure and ground state.", "The ground state's two gaps alone don't show whether spin–orbit coupling has inverted the bands.", "Without spin–orbit coupling, a narrow gap in r²SCAN+rVV10 of a compound of Sb, Te, Hg or Tl can be too wide as well as too narrow.", "With spin–orbit coupling a gap in r²SCAN+rVV10 is usually too narrow, unless the bands are inverted, so it needn't be nearer the real one than the gap without."], "values": {"sites": {"Au": {"isomer_shift_mm_per_s": null, "quadrupole_splitting_mm_per_s": -3.56, "Vzz_1e21_V_per_m2": -33.5, "asymmetry": 0.12, "Vzz_axis": "towards a neighbouring Sb"}}}, "structure": {"cell": {"a": 5.943, "c": 21.795}, "sites": [["Cs", "3a", 0, 0, 0], ["Na", "6c", 0, 0, 0.4246], ["Au", "9d", 0.5, 0, 0.5], ["Sb", "6c", 0, 0, 0.2616]], "relaxed_in": "r²SCAN+rVV10", "starting_structure": "a calculated one, made by putting other elements into a structure from the Materials Project or the Crystallography Open Database and relaxing it with the learned potential PET-OMat"}, "ground_state": {"method": "r²SCAN+rVV10", "program": "dft", "energy_above_hull_meV_per_atom": 16, "magnetic_order": "none"}, "notes_on_the_results": {"notes": ["The parameters are for atoms at rest. Velocities are for the γ ray of 77.3 keV. The splitting has the sign of eQVzz, for the ground level's tabulated quadrupole moment Q of +547 mb (Stone, IAEA, INDC(NDS)-0833, 2021).", "At Au the isomer shift comes out as +1.82 mm/s.", "By Löwdin's projections in the DFT code, Au's d orbitals hold 9.76 electrons, and dxy + dx²−y² − (dxz + dyz)/2 − dz² is +0.11, with z along the axis of Vzz. These counts move charge from anions to cations, so they compare only between sites with like neighbours, and to about 0.03 electron. A positive imbalance makes Vzz more positive, but uneven p orbitals, which aren't counted, often outweigh it.", "The isomer shift is against a source in Pt, from the density at the nucleus by a straight line that is fitted to the measured shifts of 12 sites. It misses those by nearly a fifth of their range, so the shift isn't given as a value."]}, "run_times": {"this_property": ["r²SCAN+rVV10 single point with electric field gradients (8 atoms, 196 k-points): 28 s on 4 vCPUs (Intel Xeon).", "r²SCAN+rVV10 single point (8 atoms, 196 k-points): 39 s on 4 vCPUs (Intel Xeon).", "Together these used 4.5 vCPU-minutes."]}}